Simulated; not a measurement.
{"formula": "BaSr2Ag2", "space_group": "P2_1/m", "property": "plasma frequency and Fermi velocity", "method": {"name": "r²SCAN", "program": "The DFT code and BoltzTraP2 26.3.1", "known_error": "In our tests on 28 metals, its plasma frequencies missed the measured ones by 13% in the median and were mostly too high, most of all in the magnets Fe and FeSn, at 1.7 and 2.6 times the measured."}, "notes": ["BoltzTraP2 interpolated the bands from 1141 irreducible k-points. The sums over the Fermi surface are at 300 K, without spin–orbit coupling. The plasma frequency is Drude's, unscreened. All electrons are taken to have one mean free path λ, which isn't calculated. Correlations that make electrons heavier are left out."], "structure": {"cell": {"a": 6.275, "b": 5.053, "c": 12.338, "beta": 98.58}, "sites": [["Ba", "2e", 0.0866, 0.25, 0.2829], ["Sr", "2e", 0.2537, 0.25, 0.9661], ["Sr", "2e", 0.3969, 0.25, 0.6198], ["Ag", "2e", 0.7218, 0.25, 0.8646], ["Ag", "2e", 0.8792, 0.25, 0.5182]], "relaxed_in": "r²SCAN", "starting_structure": "a calculated one from the Alexandria database"}, "values": {"plasma_frequency_eV": 2.66, "rms_fermi_velocity_1e5_m_per_s": 3.83, "resistivity_times_mean_free_path_1e-16_ohm_m2": 28.9, "lowest_plasma_frequency_eV": 2.35, "highest_plasma_frequency_eV": 3.0, "resistivity_times_mean_free_path_along_best_axis_1e-16_ohm_m2": 23.1, "resistivity_times_mean_free_path_along_worst_axis_1e-16_ohm_m2": 34.8}, "ground_state": {"method": "r²SCAN", "program": "dft", "energy_above_hull_meV_per_atom": 43, "magnetic_order": "none"}, "notes_on_the_results": {"notes": ["The plasma frequency is 3.00 eV along b, 2.58 along a and 2.35 normal to the ab plane, with a root mean square of 2.66. On their own k-mesh, these sums have 0.71 states per eV and atom at the Fermi level.", "The resistivity times λ is 23.1 × 10⁻¹⁶ Ω m² along b, 31.4 at 21° from a and 34.8 along [101], with a harmonic mean of 28.9.", "The remaining notes are on the crystal's structure and ground state.", "Another structure of this formula, one from Alexandria in space group P4/mbm, lies 13 meV per atom below the crystal."]}, "run_times": {"this_property": ["r²SCAN single point with band energies, 7 runs (10 atoms, 120 k-points): from 9 s (bands at 66 k-points) to 66 s (bands at 1,141 k-points) on 16 vCPUs, summing to 3.8 min.", "BoltzTraP2, band interpolation and Boltzmann transport, 4 runs (10 atoms, 6 bands): from 3 s (66 irreducible k-points) to 5 s (1,141 irreducible k-points) on 4 vCPUs (AMD EPYC), summing to 14 s.", "Together these used 61 vCPU-minutes."]}}